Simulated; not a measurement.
{"property": "migration barrier of a dopant or an impurity", "host": "NiSi", "host_structure": "orthorhombic", "guest": "W", "defect": "W on a site of Ni, paired with a vacancy of Ni", "definition": "The highest point of the lowest path that was found on which the guest can travel without end in at least one direction, counted from the defect's lowest form (a form is a relaxed local minimum). As for diffusion in equilibrium, the path needn't pass through that form, though a guest that starts there has to get out of it first. Only paths on which the vacancy stays within 4.3 Å of the guest's site count, so the path has any way that the vacancy needs round the guest as well as their exchange. At most one host atom may be on a site of another element, and it has to stay near the guest. It leaves out the energy to form the vacancy.", "method": "Plane-wave PAW DFT in our DFT code, on the host's r²SCAN lattice, with the supercell fixed and all atoms free. Forms were relaxed from many starts and joined by climbing-image elastic bands, in r²SCAN at 420 eV, in 96 sites with 2×2×2 k-points. In all it took 49 relaxations and 82 bands in r²SCAN. r²SCAN's barrier is from single points on the deciding structures, at 520 eV with 4×4×4 k-points. It has no spin polarisation. There is no zero-point, thermal, spin–orbit or added dispersion term.", "known_errors": "r²SCAN missed 10 measured activation energies of solutes in Cu and Al by 0.23 eV on average (at worst 0.56 too low). No other host was checked. The search can miss a lower form or path. A second one, with other random starts and twice the effort, moved 3 of 97 barriers by over 0.1 eV. VASP, on the same structures, came within 0.02 eV of 18 r²SCAN barriers of closed-shell defects in hosts with a gap, on average, and 0.11 at worst.", "migration_barrier_eV": {"r2SCAN": 2.19}, "r2SCAN_barrier_is_for_travel": "along [0 1 0]", "highest_hop_in_which_the_guest_moves": {"top_over_the_lowest_form_eV": {"r2SCAN": 2.19}, "top_over_its_own_lower_end_in_r2SCAN_as_relaxed_eV": 2.14}, "directions": {"about": "These are r²SCAN's as relaxed, and those by extent count from form A. Directions and planes are in the conventional cell, and stand for their equivalents, which together may span more dimensions than one path does. All but the lowest had a lighter search, and so are upper bounds.", "r2SCAN_barriers_by_extent_of_travel_eV": {"along [0 1 0]": 2.14, "in all three dimensions": 2.6}}, "path": {"about": "Structures and energies here are r²SCAN's as relaxed, before the final single points, and energies count from form A. A letter stands for all of a form's copies by symmetry, and a hop may be taken either way. Up to five of the lowest forms are listed, with those on the path. Other atoms than those named may lie well off their sites.", "forms": {"A": {"r2SCAN_energy_eV": 0.0, "is": "W on a site of Ni, with a site of Ni empty 4.1 Å from its own. Nearest to the guest are 6 Si at 2.37 to 2.51 Å and 4 Ni at 2.66 to 2.79 Å."}, "B": {"r2SCAN_energy_eV": 0.01, "is": "W on a site of Ni, with a site of Ni empty 2.7 Å from its own. Nearest to the guest are 6 Si at 2.37 to 2.53 Å and 3 Ni at 2.65 to 2.77 Å."}, "C": {"r2SCAN_energy_eV": 0.01, "is": "W on a site of Ni, with a site of Ni empty 4.3 Å from its own. Nearest to the guest are 6 Si at 2.37 to 2.51 Å and 4 Ni at 2.64 to 2.80 Å."}, "D": {"r2SCAN_energy_eV": 0.04, "is": "W on a site of Ni, with a site of Ni empty 2.6 Å from its own. Nearest to the guest are 6 Si at 2.39 to 2.50 Å and 3 Ni at 2.68 to 2.88 Å."}, "E": {"r2SCAN_energy_eV": 0.05, "is": "W on a site of Ni, with a site of Ni empty 4.2 Å from its own. Nearest to the guest are 6 Si at 2.37 to 2.53 Å and 4 Ni at 2.69 to 2.75 Å."}, "F": {"r2SCAN_energy_eV": 1.48, "is": "W 0.3 Å from a site of Ni, with a site of Ni empty 2.7 Å from its own. Nearest to the guest are 7 Si at 2.43 to 2.71 Å and 3 Ni at 2.79 to 2.93 Å."}}, "hops": [{"hop": 1, "between": ["B", "A"], "largest_moves": "Ni by 2.7 Å", "r2SCAN_energies_along_it_eV": [0.01, 0.26, 0.78, 1.67, 2.09, 1.99, 1.59, 0.89, 0.16, 0.0]}, {"hop": 2, "between": ["B", "F"], "largest_moves": "Ni by 2.1 Å", "r2SCAN_energies_along_it_eV": [0.01, 0.43, 1.54, 2.03, 1.88, 1.57, 1.48]}, {"hop": 3, "between": ["B", "B"], "largest_moves": "W by 2.3 Å", "r2SCAN_energies_along_it_eV": [0.01, 0.31, 1.32, 2.14, 1.35, 0.31, 0.01], "is_the_highest": true}], "a_sequence_of_hops_that_repeats": [1, 2, 2, 3, 1], "at_the_highest_saddle": "Nearest to the guest are 2 Si at 2.35 Å, 2 Si at 2.58 Å, 2 Ni at 2.79 Å and 2 Si at 2.87 Å."}, "r2SCAN_as_relaxed_by_sites_in_the_supercell_eV": {"96": 2.14}, "structures": {"about": "The cells are the host's r²SCAN ones. The atoms are those within 4.5 Å of the guest, in Å from it, as r²SCAN relaxed them. The saddle needn't lie beside the lowest form.", "space_group": "Pnma (62)", "conventional_cell_ang": [[5.101, 0.0, 0.0], [0.0, 3.352, 0.0], [0.0, 0.0, 5.566]], "supercell_ang": [[0.0, 0.0, -11.131], [0.0, -10.057, -5.566], [-10.202, 0.0, -5.566]], "lowest_form": ["W 0.00 0.00 0.00", "Si -1.86 -0.04 -1.46", "Si -1.05 1.62 1.53", "Si 1.63 -1.80 -0.42", "Si 1.64 1.75 -0.62", "Si -1.04 -1.67 1.50", "Si 0.81 -0.02 2.38", "Ni -0.18 1.75 -2.00", "Ni 2.55 0.01 0.80", "Ni -0.15 -1.83 -1.98", "Ni -2.67 -0.03 0.81", "Si 0.81 -0.01 -3.06", "Ni -0.07 3.20 0.19", "Ni -0.09 -3.29 0.20", "Si 3.38 0.05 -1.42", "Ni 2.42 -1.67 -2.60", "Si -3.60 1.67 -0.42", "Si -1.78 3.32 -1.32", "Si -3.62 -1.72 -0.42", "Si -1.78 -3.38 -1.33", "Ni -0.15 1.65 3.70", "Ni -0.14 -1.72 3.68", "Ni -2.74 1.68 -2.64", "Si 0.81 3.31 2.39", "Ni 2.39 1.63 3.00", "Ni 2.40 -1.70 2.98", "Ni -2.75 -1.75 -2.64", "Si 0.82 -3.40 2.40", "Ni 2.49 3.32 0.88", "Ni -2.64 3.31 0.87", "Ni 2.50 -3.44 0.89", "Ni -2.63 -3.38 0.87", "Ni -2.71 1.65 3.01", "Ni -2.70 -1.71 2.99"], "highest_saddle": ["W 0.00 0.00 0.00", "Si 1.99 1.08 0.63", "Si -1.99 -1.07 -0.63", "Si 0.93 -0.87 -2.24", "Si -0.93 0.87 2.24", "Ni -0.12 -2.55 -1.13", "Ni 0.12 2.55 1.13", "Si 1.51 -2.40 0.41", "Si -1.51 2.41 -0.41", "Ni 2.51 0.83 -1.63", "Ni -2.51 -0.83 1.63", "Ni 2.60 -0.84 1.67", "Ni -2.60 0.84 -1.67", "Si -0.90 0.82 -3.12", "Si 0.90 -0.82 3.12", "Si 0.89 2.40 -2.24", "Si -0.89 -2.40 2.24", "Si 3.50 -0.92 -0.51", "Si -3.50 0.92 0.51", "Ni 2.53 -2.59 -1.77", "Ni -2.53 2.59 1.77", "Ni -2.67 -2.73 -1.82", "Ni 2.67 2.74 1.82", "Ni 0.04 -4.13 1.07", "Ni -0.04 4.13 -1.06", "Si -0.94 -2.56 -3.30", "Si 0.94 2.56 3.30", "Si 3.54 2.58 -0.49", "Si -3.54 -2.58 0.49"]}, "warnings_in_any_run_including_those_set_aside": {"cutoff_below_recommended": "The cutoff of 420 eV is below the recommended 500 eV.", "neb_electronic_states": "The barrier may be based on energies from two different electronic states.", "neb_end_point": "The last end point is at least 1.490 eV higher than another geometry on the same side of the energy maximum, so the barrier from this end point is underestimated."}, "run_times": ["a stretch of the search, which is many r²SCAN relaxations and elastic bands, in our DFT code, 7 runs (95 atoms): 1,073 to 6,413 s each on 16 vCPUs (AMD EPYC).", "r²SCAN single point, at the higher cutoff and on the finer mesh, in our DFT code, 5 runs (95 atoms): 165 to 227 s each on 16 vCPUs (AMD EPYC)."]}